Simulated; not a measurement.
{"formula": "BaPd2S4", "space_group": "P2_1/m", "property": "point defect", "of": {"defect": "S vacancy", "site": ["S", "2e", 0.7964, 0.25, 0.5094]}, "method": {"name": "DD-RSH-CAM supercell at one k-point, with the atoms held where r²SCAN left them after a search in PBEsol, and corrected for its size", "program": "VASP 6.6.1, with our DFT code for the band gap and the permittivities, and pydefect 0.10.1 for the correction", "known_error": "Seven anion vacancies' levels were 0.2 eV from measured ones on average."}, "structure": {"cell": {"a": 6.753, "b": 6.82, "c": 7.269, "beta": 110.05}, "sites": [["Ba", "2e", 0.285, 0.25, 0.4945], ["Pd", "2a", 0, 0, 0], ["Pd", "2e", 0.517, 0.25, 0.0109], ["S", "2e", 0.0263, 0.25, 0.7876], ["S", "2e", 0.7964, 0.25, 0.5094], ["S", "4f", 0.3675, 0.0046, 0.1443]], "relaxed_in": "r²SCAN", "starting_structure": "a calculated one from the Materials Project"}, "values": {"host_band_gap_eV": 2.05, "stable_charges": [1, 0], "transition_levels": [{"charges": "+1/0", "above_valence_band_eV": 0.53, "below_conduction_band_eV": 1.51}]}, "ground_state": {"method": "r²SCAN", "program": "our DFT code", "energy_above_hull_meV_per_atom": 0, "magnetic_order": "none"}, "notes_on_the_results": {"notes": ["Charges from +2 to −2 were calculated, in a supercell of 56 atoms whose images lie 10.5 Å apart. There, at one mean-value k-point, away from Γ, VASP relaxed ten defect structures with PBEsol, and then, with r²SCAN, the best at each charge that the defect held. A relaxation stops, often at its first step in the second functional, once it is predicted to gain under 4 meV more in the first or 8 meV in the second, and that gain is counted. One that runs out of steps may have up to 50 meV left. The size correction (after Kumagai and Oba) uses a static permittivity of 12.5 to 15.5 by axis. Of three sites it is on the one that is lowest at a charge of 0, by 0.00 and 1.67 eV in PBEsol. Its other charges were started only there, and on another site its levels may differ.", "VASP then ran DD-RSH-CAM on two of the defect's structures and on the perfect cell, with the atoms held. Those are the states that were stable in r²SCAN or might become so, and the hybrid hasn't tested any other charge. The valence-band top is the perfect cell's highest level, moved by r²SCAN's step from its k-point to the true top, and the gap of 2.0 eV is DD-RSH-CAM's by our DFT code. DD-RSH-CAM's share of exact exchange falls from 100% at short range to 11% at long range, which is the inverse of the crystal's electronic permittivity, and is half way between at 0.4 Å. Where a band edge is made of d levels whose shell isn't full, DD-RSH-CAM's gap can be far too wide: by 1 to 3 eV in the monoxides from MnO to NiO (Liu et al., 2020, J. Phys.: Condens. Matter 32, 015502). In our tests it is 0.7 eV too wide in TiO₂, whose shell is empty, and in LiCoO₂, whose cobalt has no moment, it is 6.5 eV where HSE06 gives 4.2.", "As the Fermi level rises through the gap, the defect's charge goes from +1 to 0. (+1/0) lies 0.53 eV above the valence-band top and 1.51 eV below the conduction-band bottom. No negative state was found to be stable in the gap.", "Counting from the valence-band top, the study from r²SCAN's energies, in HSE06's gap of 1.8 eV, has (+1/0) at 0.55 eV. That puts (+1/0) 1.24 eV below HSE06's conduction-band bottom.", "At a charge of 0, its nearest S (at first 2.09 Å away) moves about 0.35 Å inwards. At a charge of +1, with one unpaired electron and 78% of the atoms' spin on one S and one Pd, its nearest S (at first 2.09 Å away) moves about 0.15 Å outwards.", "The remaining notes are on the crystal's structure and ground state.", "At its size, the gap in r²SCAN is typically 20 to 40% too narrow, by our tests, and can be under half the real one."]}, "run_times": {"this_property": ["Our DFT code, r²SCAN DFPT permittivity and Born charges with their ground state (14 atoms, 72 k-points, further k-points of its own for the field's response): 42 s on 16 vCPUs (AMD EPYC).", "Our DFT code, RPA@r²SCAN dielectric matrix at one q-point with its ground state (14 atoms, 2 k-points, 1,312 empty bands, 150 eV screening cutoff): 28 s on 16 vCPUs (AMD EPYC).", "Our DFT code, DD-RSH-CAM single point (14 atoms, 48 k-points): 4.1 min on 16 vCPUs (AMD EPYC).", "Our DFT code, DD-RSH-CAM's screened stand-in single point with band energies (14 atoms, 48 k-points, bands at 3 k-points): 4.8 min on 16 vCPUs (AMD EPYC).", "Our DFT code, r²SCAN single point (14 atoms, 36 k-points): 8 s on 4 vCPUs (AMD EPYC).", "Our DFT code, HSE06 single point with band energies (14 atoms, 48 k-points, bands at 3 k-points): 3.5 min on 16 vCPUs (AMD EPYC).", "Our DFT code, r²SCAN single point with band energies (14 atoms, 72 k-points, bands at 4 k-points): 13 s on 4 vCPUs (AMD EPYC).", "Our DFT code, r²SCAN DFPT Γ-point phonons, permittivity and Born charges with their ground state (14 atoms, 72 k-points, further k-points of its own for the field's response): 58 s on 16 vCPUs (AMD EPYC).", "pydefect, finite-size charge corrections, 10 runs: 2 s each on 4 vCPUs, summing to 20 s.", "Its runs, timed or not, include those on the perfect crystal, and the semilocal search for the defect's structures."]}}